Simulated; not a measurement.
{"formula": "LaPa3N6", "space_group": "P2_1/m", "property": "Bader charges", "method": {"name": "r²SCAN, with Bader's analysis of the density", "program": "our DFT code", "known_error": "In our tests on over 100 crystals, our DFT code's and VASP's mean charges of an element differed by 0.01 e in the median, and by about 0.3 e at most, in perchlorates, where our DFT code's match a calculation with all the electrons."}, "notes": ["Sites are numbered by element in the order of the structure's list, and are given only where an element's atoms differ by 0.05 e or more.", "A Bader charge is not an oxidation state: in a salt it's usually smaller, and in an alloy it also counts how the atoms share the space.", "Our own script averages the atoms' charges, and gives any maximum of the density on a bond between two like atoms of a non-metal or metalloid to those atoms.", "The values leave out spin–orbit coupling.", "The remaining notes are on the crystal's structure and ground state.", "Few compounds of Pa have been made, so a missing competing phase is likelier than usual.", "The gap in r²SCAN is typically 20 to 30% too narrow, by our tests."], "structure": {"cell": {"a": 9.325, "b": 3.596, "c": 9.418, "beta": 105.4}, "sites": [["La", "2e", 0.0723, 0.25, 0.1861], ["Pa", "2e", 0.17, 0.25, 0.5842], ["Pa", "2e", 0.4719, 0.25, 0.3227], ["Pa", "2e", 0.6819, 0.25, 0.0213], ["N", "2e", 0.1277, 0.25, 0.9385], ["N", "2e", 0.4024, 0.25, 0.5468], ["N", "2e", 0.4509, 0.25, 0.0807], ["N", "2e", 0.6919, 0.25, 0.7792], ["N", "2e", 0.7313, 0.25, 0.2812], ["N", "2e", 0.9283, 0.25, 0.5804]], "relaxed_in": "r²SCAN", "starting_structure": "a calculated one from the Alexandria database"}, "values": {"mean_charges_e": {"La": 1.89, "Pa": 2.57, "N": -1.6}, "charges_of_unlike_sites_e": {"N1": -1.69, "N2": -1.57, "N3": -1.52, "N4": -1.6, "N5": -1.59, "N6": -1.62}, "mean_basin_volumes_Å3": {"La": 19.6, "Pa": 16.3, "N": 13.9}}, "ground_state": {"method": "r²SCAN", "program": "our DFT code", "energy_above_hull_meV_per_atom": 0, "magnetic_order": "none"}, "run_times": {"this_property": ["Our DFT code, r²SCAN single point with Bader charges (20 atoms, 120 k-points): 29 s on 16 vCPUs (Intel Xeon)."]}}